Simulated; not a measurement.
{"formula": "TiFe4Si3", "space_group": "P4/mmm", "property": "refractive index and optical absorption", "method": {"name": "r²SCAN by independent particles, moved to HSE06's gap, without excitons, local fields, phonons or spin–orbit coupling", "program": "dft"}, "notes": ["The onsets share the error of HSE06's gap. In our tests on eight compounds of Cr, Fe, Co or Ni without moments, HSE06's gap was always wider than the measured one, by 0.5 to 2.3 eV, about as much as it lay above plain r²SCAN's.", "The remaining notes are on the crystal's structure and ground state.", "In an intermetallic compound, boride, carbide or silicide of a transition metal, the gap in r²SCAN can be too wide as well as too narrow."], "caution": "Some of these results are doubtful; see the notes after them.", "structure": {"cell": {"a": 3.924, "c": 5.552}, "sites": [["Ti", "1a", 0, 0, 0], ["Fe", "4i", 0, 0.5, 0.2594], ["Si", "1b", 0, 0, 0.5], ["Si", "1c", 0.5, 0.5, 0], ["Si", "1d", 0.5, 0.5, 0.5]], "relaxed_in": "r²SCAN", "starting_structure": "a guess, made by putting other elements into another crystal's structure, and relaxing or resizing it with learned potentials"}, "values": {"refractive_index_at_long_wavelengths": 4.79, "electronic_permittivity": 22.9, "refractive_index_at_589_nm": 4.99, "refractive_index_at_589_nm_by_polarisation": {"across c": 4.49, "along c": 5.94}, "birefringence_at_long_wavelengths": 0.39, "birefringence_at_589_nm": 1.455, "abbe_number": null, "onset_of_direct_absorption_at_1_per_μm_eV": 1.13, "onset_above_band_gap_eV": 0.01, "onset_of_direct_absorption_at_10_per_μm_eV": 1.28, "direct_absorption_at_589_nm_per_μm": 33, "efficiency_of_an_ideal_solar_cell_0.5_μm_thick_by_direct_absorption_percent": 33.0}, "ground_state": {"method": "r²SCAN", "program": "dft", "energy_above_hull_meV_per_atom": 0, "magnetic_order": "none"}, "notes_on_the_results": {"notes": ["The shift to HSE06's gap, of 0.93 eV, is probably set by d or f levels. It would then be false for the other transitions, and this spectrum far from the real one.", "Every transition is moved up by 0.93 eV, which makes the least direct gap 1.12 eV, as in HSE06. That is also its band gap.", "The transition across r²SCAN's least direct gap, at Z, is allowed: its Kane energy 2|p|²/m is 1.05 eV, as a mean over polarisations (1.6 across c and 0.00 along c). Several states lie at each end, and the Kane energy is summed over those at one end.", "Some polarisation reaches 1 per μm at 1.12 eV, and at 1.49 eV all of them do, a spread of 0.36 eV. By axis, it is first reached at 1.12 eV across c and 1.49 eV along c.", "Up to 8 eV, the mean ε₂, smoothed, has peaks of 20 at 2.4 eV and 29 at 3.8 eV.", "Light of 589 nm lies above the direct gap, so the index there is the real part of a complex one, which we haven't tested and which can change fast with the wavelength. The mean index doesn't rise from 656 nm to 486, where it is 4.99 and 4.38, so it has no Abbe number.", "Sunlight (AM1.5G) offers 43.8 mA/cm² above the band gap of 1.12 eV, of which a film 500 nm thick on a mirror, with no reflection at its front, absorbs 43.3. With only the radiative loss of a perfect absorber with that gap, a film's efficiency would be 33.0%. That is as uncertain as the absorption near the edge.", "The shift exceeds the gap that it corrects, so the strength of the absorption near the edge is uncertain."], "on_the_method": {"known_error": "In our test on pyrite, in which so large a shift was set by d levels, this method put the edge of absorption over 1 eV too high."}}, "run_times": {"this_property": ["HSE06 single point with band energies (8 atoms, 245 k-points, bands at 6 k-points): 20 s on 16 vCPUs (AMD EPYC).", "r²SCAN single point with independent-particle optics, 2 runs (8 atoms, 392 k-points): 12 s (1 k-point for the optics, 35 empty bands) and 11 min (46 empty bands) on 4 vCPUs (AMD EPYC).", "Together these used 51 vCPU-minutes."]}}